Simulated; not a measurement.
{"formula": "WPd4", "space_group": "R-3m", "property": "electric field gradients and quadrupole couplings", "method": {"name": "r²SCAN", "program": "our DFT code", "known_error": "In our tests on 74 crystals, 83 quadrupole couplings of various elements lay typically 10% from the measured ones, and within 25% four times in five, though small ones can be far off."}, "notes": ["The gradients are for atoms at rest. Vzz is the tensor's principal value of largest size. A coupling is the size of eQVzz/h, for the isotope's tabulated quadrupole moment Q (Stone, IAEA, INDC(NDS)-0833, 2021). A site's number counts its element's sites in the structure's order.", "Spin–orbit coupling is left out, which can move the gradients at and beside W. In our tests it moved some heavy elements' by next to nothing, and Bi's in Bi₂Se₃ by over half.", "We haven't compared a gradient at W with measurement, so the known error doesn't cover it."], "caution": "Some of these results are doubtful; see the notes after them.", "structure": {"cell": {"a": 2.772, "c": 33.911}, "sites": [["W", "3a", 0, 0, 0], ["Pd", "6c", 0, 0, 0.2004], ["Pd", "6c", 0, 0, 0.3984]], "relaxed_in": "r²SCAN", "starting_structure": "a calculated one from the Materials Project"}, "values": {"sites": {"W": {"Vzz_1e21_V_per_m2": 7.39, "asymmetry": 0.0}, "Pd1": {"Vzz_1e21_V_per_m2": -1.19, "asymmetry": 0.0, "Vzz_axis": "along c", "isotope": "105Pd", "quadrupole_coupling_size_MHz": 18.9, "highest_NQR_line_MHz": 5.68}, "Pd2": {"Vzz_1e21_V_per_m2": 7.77, "asymmetry": 0.0, "Vzz_axis": "along c", "isotope": "105Pd", "quadrupole_coupling_size_MHz": 124, "highest_NQR_line_MHz": 37.2}}}, "ground_state": {"method": "r²SCAN", "program": "our DFT code", "energy_above_hull_meV_per_atom": 102, "magnetic_order": "none"}, "notes_on_the_results": {"notes": ["At Pd1, a coarser mesh of k-points changes the gradient by 6%.", "By Löwdin's projections, Pd1's d orbitals hold 9.33 electrons, and dxy + dx²−y² − (dxz + dyz)/2 − dz² is −0.07, with z along the axis of Vzz; Pd2's d orbitals hold 9.20 electrons, and dxy + dx²−y² − (dxz + dyz)/2 − dz² is +0.20, with z along the axis of Vzz. These counts move charge from anions to cations, so they compare only between sites with like neighbours, and to about 0.03 electron. A positive imbalance makes Vzz more positive, but uneven p orbitals, which aren't counted, often outweigh it.", "The gradient at Pd1 and Pd2 is what is left of large parts that cancel. In our repeats of gradients over 0.3 × 10²¹ V/m² that passed our other checks, our DFT code's and VASP's sizes differed by over a quarter at 3 of 36 sites of Pd and 12 of 55 of Pt.", "At W, a coarser mesh of k-points may change the gradient by up to a quarter, or by 0.04 × 10²¹ V/m² where it is small.", "The remaining notes are on the crystal's structure and ground state.", "Another structure of this formula, one built by analogy with a form of WNi₄, in space group I4/m, lies 77 meV per atom below the crystal."]}, "run_times": {"this_property": ["Our DFT code, r²SCAN single point with electric field gradients (5 atoms, 5,400 k-points): 11 s on 16 vCPUs (AMD EPYC).", "Our DFT code, r²SCAN single point with electric field gradients (5 atoms, 2,738 k-points): 24 s on 4 vCPUs (AMD EPYC).", "Our DFT code, r²SCAN single point (5 atoms, 1,568 k-points): 18 s on 4 vCPUs (AMD EPYC).", "Together these used 5.7 vCPU-minutes."]}}